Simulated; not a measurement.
{"series": "A free film of a compound in the phase wurtzite (P6₃mc) with (11-20) faces, 10 layers of cations thick, at its crystal's own lattice, bare", "what_changes": "the compound", "about": "These values are gathered from the members' own records, and the series may have further members that aren't given here. A pair of members is compared in the methods that have both. The methods disagree on it if two put it in opposite orders, each by more than any stated margin, and it's otherwise too close to tell if one is within that margin. Signs are counted likewise. A percentage is null where the mean size is within the margin. Agreement between methods doesn't show that they're right.", "quantities": [{"quantity": "the mean surface energy of its two faces, in J/m²", "methods_and_checks": ["Single points, in VASP unless another code is named, on r²SCAN+rVV10 structures that the learned potential PET-MAD searched, at 0 K with static nuclei. One-shot HSE06 is HSE06's energy and levels on r²SCAN+rVV10's orbitals, without self-consistency. r²SCAN+rVV10's bare surface energies, as means over Wulff shapes, against 17 measured on oxides, nearly all by calorimetry on powders: 28% off on average (our mark is 25%), and 7 are too large in size; the changes between them are 79% off (mark 50%), and 37 of 49 go the right way. This missed our marks. The measurements disagree too: monoclinic ZrO2 has 3.45 J/m² by its heat of solution (Radha et al., 2009), and 1.93 by that of adsorbing water (Drazin and Castro, 2015). r²SCAN+rVV10's shifts of the outer atoms, against 18 from diffraction on TiO2, Al2O3, MgO and ZnO: 64% off on average (our mark is 40%), and 12 are too large in size; 16 of 18 have the right sign. This missed our marks. A search with twice the effort, from another seed, found a lower form, by over 0.02 J/m², in 0 of 40 bare films that keep their phase. The largest gain was 0.00 J/m², or 0% of their mean surface energy. The records give the forms so found, but a film with no such start may have missed as much."], "members": [{"member": "AlN", "r²SCAN+rVV10": 2.743, "r²SCAN": 2.542, "PBEsol": 2.444, "LDA": 2.581, "one-shot HSE06": 2.453}, {"member": "GaN", "r²SCAN+rVV10": 2.192, "r²SCAN": 1.963, "PBEsol": 1.864, "LDA": 2.041, "one-shot HSE06": 1.874}, {"member": "ZnO", "r²SCAN+rVV10": 1.35, "r²SCAN": 1.165, "PBEsol": 1.047, "LDA": 1.219, "one-shot HSE06": 1.04}], "agreement": {"margin": 0.02, "all methods": {"on_each_member's_sign": {"agree": 3, "disagree": 0}, "on_each_pair's_order": {"agree": 3, "disagree": 0}}, "r²SCAN against r²SCAN+rVV10": {"on_each_member's_sign": {"agree": 3, "disagree": 0}, "on_each_pair's_order": {"agree": 3, "disagree": 0}, "mean_difference": -0.205, "mean_absolute_difference_as_percent_of_the_mean_size": 9.8, "mean_absolute_difference_in_changes_between_members_as_percent_of_their_mean_size": 3.2}, "PBEsol against r²SCAN+rVV10": {"on_each_member's_sign": {"agree": 3, "disagree": 0}, "on_each_pair's_order": {"agree": 3, "disagree": 0}, "mean_difference": -0.31, "mean_absolute_difference_as_percent_of_the_mean_size": 14.8, "mean_absolute_difference_in_changes_between_members_as_percent_of_their_mean_size": 2.1}, "LDA against r²SCAN+rVV10": {"on_each_member's_sign": {"agree": 3, "disagree": 0}, "on_each_pair's_order": {"agree": 3, "disagree": 0}, "mean_difference": -0.148, "mean_absolute_difference_as_percent_of_the_mean_size": 7.1, "mean_absolute_difference_in_changes_between_members_as_percent_of_their_mean_size": 2.2}, "one-shot HSE06 against r²SCAN+rVV10": {"on_each_member's_sign": {"agree": 3, "disagree": 0}, "on_each_pair's_order": {"agree": 3, "disagree": 0}, "mean_difference": -0.306, "mean_absolute_difference_as_percent_of_the_mean_size": 14.6, "mean_absolute_difference_in_changes_between_members_as_percent_of_their_mean_size": 2.0}}}, {"quantity": "the film's energy over the compound's usual crystal, in meV per cation", "methods_and_checks": ["Single points, in VASP unless another code is named, on r²SCAN+rVV10 structures that the learned potential PET-MAD searched, at 0 K with static nuclei. One-shot HSE06 is HSE06's energy and levels on r²SCAN+rVV10's orbitals, without self-consistency. r²SCAN+rVV10's bare surface energies, as means over Wulff shapes, against 17 measured on oxides, nearly all by calorimetry on powders: 28% off on average (our mark is 25%), and 7 are too large in size; the changes between them are 79% off (mark 50%), and 37 of 49 go the right way. This missed our marks. The measurements disagree too: monoclinic ZrO2 has 3.45 J/m² by its heat of solution (Radha et al., 2009), and 1.93 by that of adsorbing water (Drazin and Castro, 2015). r²SCAN+rVV10's shifts of the outer atoms, against 18 from diffraction on TiO2, Al2O3, MgO and ZnO: 64% off on average (our mark is 40%), and 12 are too large in size; 16 of 18 have the right sign. This missed our marks. A search with twice the effort, from another seed, found a lower form, by over 0.02 J/m², in 0 of 40 bare films that keep their phase. The largest gain was 0.00 J/m², or 0% of their mean surface energy. The records give the forms so found, but a film with no such start may have missed as much."], "members": [{"member": "AlN", "r²SCAN+rVV10": 457.1, "r²SCAN": 423.7, "PBEsol": 407.3, "LDA": 430.0, "one-shot HSE06": 408.7}, {"member": "GaN", "r²SCAN+rVV10": 391.5, "r²SCAN": 350.7, "PBEsol": 333.0, "LDA": 364.6, "one-shot HSE06": 334.8}, {"member": "ZnO", "r²SCAN+rVV10": 245.1, "r²SCAN": 211.6, "PBEsol": 190.1, "LDA": 221.4, "one-shot HSE06": 188.8}], "agreement": {"margin": 3.0, "all methods": {"on_each_member's_sign": {"agree": 3, "disagree": 0}, "on_each_pair's_order": {"agree": 3, "disagree": 0}}, "r²SCAN against r²SCAN+rVV10": {"on_each_member's_sign": {"agree": 3, "disagree": 0}, "on_each_pair's_order": {"agree": 3, "disagree": 0}, "mean_difference": -35.9, "mean_absolute_difference_as_percent_of_the_mean_size": 9.8, "mean_absolute_difference_in_changes_between_members_as_percent_of_their_mean_size": 3.5}, "PBEsol against r²SCAN+rVV10": {"on_each_member's_sign": {"agree": 3, "disagree": 0}, "on_each_pair's_order": {"agree": 3, "disagree": 0}, "mean_difference": -54.4, "mean_absolute_difference_as_percent_of_the_mean_size": 14.9, "mean_absolute_difference_in_changes_between_members_as_percent_of_their_mean_size": 4.1}, "LDA against r²SCAN+rVV10": {"on_each_member's_sign": {"agree": 3, "disagree": 0}, "on_each_pair's_order": {"agree": 3, "disagree": 0}, "mean_difference": -25.9, "mean_absolute_difference_as_percent_of_the_mean_size": 7.1, "mean_absolute_difference_in_changes_between_members_as_percent_of_their_mean_size": 1.6}, "one-shot HSE06 against r²SCAN+rVV10": {"on_each_member's_sign": {"agree": 3, "disagree": 0}, "on_each_pair's_order": {"agree": 3, "disagree": 0}, "mean_difference": -53.8, "mean_absolute_difference_as_percent_of_the_mean_size": 14.8, "mean_absolute_difference_in_changes_between_members_as_percent_of_their_mean_size": 3.9}}}, {"quantity": "the film's gap, in eV", "methods_and_checks": ["Single points, in VASP unless another code is named, on r²SCAN+rVV10 structures that the learned potential PET-MAD searched, at 0 K with static nuclei. One-shot HSE06 is HSE06's energy and levels on r²SCAN+rVV10's orbitals, without self-consistency. The crystals' ionisation energies in HSE06, one-shot or self-consistent, against 9 from photoemission on oxides and GaN: 7% off on average (our mark is 10%), and 3 are too large in size; the changes between them are 71% off (mark 50%), and 24 of 27 go the right way. This missed our marks. A search with twice the effort, from another seed, found a lower form, by over 0.02 J/m², in 0 of 40 bare films that keep their phase. The largest gain was 0.00 J/m², or 0% of their mean surface energy. The records give the forms so found, but a film with no such start may have missed as much. One-shot gaps are wider than self-consistent ones by 10% in TiO2, 32% in CeO2, and within 5% of them in our other compounds that had both."], "members": [{"member": "AlN", "r²SCAN+rVV10": 3.72, "one-shot HSE06": 4.45}, {"member": "GaN", "r²SCAN+rVV10": 2.17, "one-shot HSE06": 3.05}, {"member": "ZnO", "r²SCAN+rVV10": 1.45, "one-shot HSE06": 2.78}], "agreement": {"margin": 0.05, "one-shot HSE06 against r²SCAN+rVV10": {"on_each_member's_sign": {"agree": 3, "disagree": 0}, "on_each_pair's_order": {"agree": 3, "disagree": 0}, "mean_difference": 0.98, "mean_absolute_difference_as_percent_of_the_mean_size": 40.1, "mean_absolute_difference_in_changes_between_members_as_percent_of_their_mean_size": 26.4}}}, {"quantity": "the crystal's ionisation energy through the film's faces, as their mean, in eV", "methods_and_checks": ["Single points, in VASP unless another code is named, on r²SCAN+rVV10 structures that the learned potential PET-MAD searched, at 0 K with static nuclei. One-shot HSE06 is HSE06's energy and levels on r²SCAN+rVV10's orbitals, without self-consistency. The crystals' ionisation energies in HSE06, one-shot or self-consistent, against 9 from photoemission on oxides and GaN: 7% off on average (our mark is 10%), and 3 are too large in size; the changes between them are 71% off (mark 50%), and 24 of 27 go the right way. This missed our marks. A search with twice the effort, from another seed, found a lower form, by over 0.02 J/m², in 0 of 40 bare films that keep their phase. The largest gain was 0.00 J/m², or 0% of their mean surface energy. The records give the forms so found, but a film with no such start may have missed as much. One-shot gaps are wider than self-consistent ones by 10% in TiO2, 32% in CeO2, and within 5% of them in our other compounds that had both."], "members": [{"member": "AlN", "r²SCAN+rVV10": 6.22, "one-shot HSE06": 6.78}, {"member": "GaN", "r²SCAN+rVV10": 6.08, "one-shot HSE06": 6.62}, {"member": "ZnO", "r²SCAN+rVV10": 6.25, "one-shot HSE06": 7.31}], "agreement": {"margin": 0.05, "one-shot HSE06 against r²SCAN+rVV10": {"on_each_member's_sign": {"agree": 3, "disagree": 0}, "on_each_pair's_order": {"agree": 2, "disagree": 0, "too_close_to_tell": 1}, "mean_difference": 0.72, "mean_absolute_difference_as_percent_of_the_mean_size": 11.6, "mean_absolute_difference_in_changes_between_members_as_percent_of_their_mean_size": 305.9}}}, {"quantity": "the mean surface stress, in N/m", "methods_and_checks": ["Single points, in VASP unless another code is named, on r²SCAN+rVV10 structures that the learned potential PET-MAD searched, at 0 K with static nuclei. One-shot HSE06 is HSE06's energy and levels on r²SCAN+rVV10's orbitals, without self-consistency. It hasn't been checked against measurements. A search with twice the effort, from another seed, found a lower form, by over 0.02 J/m², in 0 of 40 bare films that keep their phase. The largest gain was 0.00 J/m², or 0% of their mean surface energy. The records give the forms so found, but a film with no such start may have missed as much."], "members": [{"member": "AlN", "r²SCAN+rVV10": -0.79}, {"member": "GaN", "r²SCAN+rVV10": -0.79}, {"member": "ZnO", "r²SCAN+rVV10": -0.51}]}, {"quantity": "the polar shift in the film's middle, as a percentage of the crystal's", "methods_and_checks": ["Single points, in VASP unless another code is named, on r²SCAN+rVV10 structures that the learned potential PET-MAD searched, at 0 K with static nuclei. One-shot HSE06 is HSE06's energy and levels on r²SCAN+rVV10's orbitals, without self-consistency. It hasn't been checked against measurements. A search with twice the effort, from another seed, found a lower form, by over 0.02 J/m², in 0 of 40 bare films that keep their phase. The largest gain was 0.00 J/m², or 0% of their mean surface energy. The records give the forms so found, but a film with no such start may have missed as much."], "members": [{"member": "AlN", "r²SCAN+rVV10": 100.0}, {"member": "GaN", "r²SCAN+rVV10": 100.0}, {"member": "ZnO", "r²SCAN+rVV10": 100.0}]}]}